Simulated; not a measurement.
{"material": "amorphous SiO₂/largely crystalline HfO₂ with an oxide layer of 75% La and 25% Al", "family": "dipole layers between amorphous silica and largely crystalline hafnia", "design": {"dopant": "La", "codopant": "Al", "share": 25}, "added_cations_1e14_per_cm2": {"Al": 1.81, "La": 5.44}, "method": "Learned potentials made this structure. NEP89 quenched the two films, and PET-MAD relaxed them, and then, with every mass set to 25 u, melted the middle of the stack at 5000 K, held it at 3200 K for 4.5 ps, cooled it to 1400 K in 9 ps and then to 100 K, and relaxed it. r²SCAN at 500 eV (PAW, Γ point, dipole correction) then relaxed it for up to 12 steps, towards 0.12 eV/Å. Atoms tagged 0 stayed where the potentials put them, and those tagged 2 moved as one body. The undoped stacks' and crystalline oxides' values were calculated beforehand in the DFT code, with the same PAW files. A threshold shift is the vacuum step of a blank, which is the same stack with a layer of HfO₂, less this stack's.", "check_against_measurements": "This method missed its check: for six elements, differences between mean shifts were 0.32 V off, where 0.25 was allowed and predicting no change gives 0.44. That supports a large change's direction, and not its size. The other quantities are unchecked. Measured with Al alone, in other stacks: +40 mV for each 10¹⁴/cm² (Suarez-Segovia et al., IEEE Electron Device Letters), and +0.12 V for 0.56 nm of its oxide (Zheng et al., IEEE Transactions on Electron Devices, 2022).", "limits": "There is no silicon channel, gate metal or fixed charge, and the layer was put at the interface by hand. The potentials have no explicit long-range electrostatics. PET-MAD's energies favour large dipoles more than r²SCAN's do, so it probably exaggerates differences between layers. The slab's free faces can set its gap. The melt's height is fixed by an assumed volume for each oxide, which the added thickness mostly repeats.", "note": "This is one small glass. Its step scatters from glass to glass by 0.6 to 1.2 V, depending on the layer, so only the mean of many is a prediction. A state's shares are as the DFT code divides it among the atoms, and another division would give other shares.", "zero_of_the_shifts": "The blank only adds HfO₂ to HfO₂, which should shift nothing, yet its vacuum step lies 0.26 ± 0.05 V from that of the stack with no layer, for an unknown cause. So the zero of these shifts is unsure by about that much, and those from the blank were mostly more negative than the measured ones.", "threshold_shift_of_all_cells_V": {"mean": -0.486, "standard_error": 0.073, "cells": 128, "mean_from_the_stack_with_no_layer": -0.221}, "r2SCAN": {"vacuum_step_hafnia_less_silica_eV": 0.509, "slab_gap_eV": 3.021, "highest_filled_state_shares": {"O": 0.92, "Si": 0.0, "Hf": 0.03, "Al": 0.0, "La": 0.04}, "lowest_empty_state_shares": {"O": 0.59, "Si": 0.36, "Hf": 0.0, "Al": 0.0, "La": 0.05}, "threshold_shift_V": -2.079, "largest_force_left_eV_per_angstrom": 0.377, "dopants": {"Al": {"effective_coordination_number": 3.94, "oxygen_bond_angstrom": 1.772, "share_of_its_oxygens_on_Si": 0.29, "share_of_its_oxygens_on_Hf": 0.57}, "La": {"effective_coordination_number": 4.93, "oxygen_bond_angstrom": 2.402, "share_of_its_oxygens_on_Si": 0.55, "share_of_its_oxygens_on_Hf": 0.41}}, "Si_O_Si_bridges": 42, "oxygens_on_one_Si": 11, "O_O_bonds": 0}, "structure_from_the_learned_potentials": {"cell_angstrom": [10.5, 10.5, 29.0], "elements": "O Si Si O O Si Si O O Si O O O O O O Si Si O O O O O Si O O O O O Si O O Si Si Si O O O O O Si O Si O O Si O Si O O O O O O Si Si Si O Si O Si O O O O O Si Si Si O O O O O O O Hf O O Hf Hf O Hf O Hf O O Hf O O O Hf O O Hf O Hf O O Hf O O O O Hf O O O Hf Hf O O O Hf O Hf O Hf O O O Hf O Hf O Hf O O O Hf O O Hf O O Hf O Hf O O O Hf O O O O Al La La La La O Al O La O La O O O O O O O", "tags": "01110110100100100000110011110000010110001101001101000110001101001101100012212112121121211212222111121122221221122221211121122112121112212211212211111111111111111111", "positions_angstrom": [[3.617, 1.126, 7.271], [1.352, 3.31, 10.608], [9.225, 1.766, 11.697], [8.799, 1.143, 10.271], [2.63, 7.328, 5.445], [5.791, 6.113, 12.329], [4.615, 2.156, 14.074], [6.095, 4.151, 5.682], [9.26, 8.613, 13.648], [1.507, 3.139, 6.067], [9.418, 0.23, 5.898], [1.786, 8.34, 9.785], [2.141, 4.634, 5.828], [0.182, 6.115, 5.89], [6.15, 3.031, 10.114], [10.441, 2.784, 5.735], [6.279, 2.517, 5.872], [1.749, 6.162, 6.221], [7.219, 9.412, 6.75], [8.988, 1.961, 7.821], [5.955, 1.601, 14.79], [6.638, 7.104, 13.275], [2.459, 2.173, 5.171], [8.832, 9.543, 6.851], [6.696, 4.708, 12.272], [4.276, 8.381, 10.91], [0.7, 0.425, 9.524], [2.755, 10.295, 11.315], [9.32, 8.074, 6.455], [2.61, 7.685, 8.54], [4.846, 8.746, 6.212], [6.202, 2.205, 7.471], [6.778, 5.261, 6.672], [10.278, 9.72, 13.095], [9.443, 6.507, 6.826], [0.139, 2.542, 11.47], [7.878, 2.538, 12.156], [1.699, 2.822, 7.662], [9.465, 6.393, 8.458], [7.808, 2.2, 5.42], [1.428, 9.815, 10.514], [5.971, 6.482, 10.699], [3.26, 8.761, 5.988], [0.366, 4.207, 9.478], [5.09, 1.649, 5.155], [9.194, 1.832, 6.197], [2.439, 2.305, 9.853], [3.975, 9.458, 12.162], [9.324, 9.931, 8.35], [10.212, 6.3, 11.073], [3.969, 6.852, 8.854], [2.619, 8.9, 7.466], [6.53, 4.688, 8.172], [2.069, 4.373, 11.513], [6.398, 3.185, 11.738], [3.077, 2.262, 8.298], [6.088, 8.315, 7.118], [6.265, 6.781, 6.627], [10.233, 5.655, 9.667], [3.472, 0.976, 14.007], [3.602, 1.123, 5.64], [5.153, 2.566, 12.529], [8.343, 5.433, 6.328], [1.749, 6.509, 7.828], [9.397, 0.619, 12.856], [0.352, 9.312, 11.624], [5.746, 3.326, 8.549], [9.661, 0.854, 8.96], [5.12, 7.528, 9.851], [5.972, 8.356, 8.75], [3.092, 10.142, 5.138], [4.138, 3.494, 8.398], [4.11, 9.679, 19.916], [0.252, 7.937, 21.839], [0.3, 9.688, 23.794], [3.863, 0.98, 18.196], [1.666, 9.686, 22.319], [4.166, 6.212, 19.845], [9.481, 1.752, 17.866], [6.915, 2.68, 22.337], [10.44, 8.052, 19.672], [5.504, 0.935, 21.849], [7.934, 2.806, 18.622], [4.149, 2.675, 20.057], [9.507, 4.431, 23.429], [3.925, 7.996, 18.04], [8.359, 9.684, 23.859], [0.052, 4.481, 19.679], [1.383, 4.366, 18.049], [8.026, 4.43, 22.05], [6.651, 4.449, 18.257], [6.915, 6.181, 22.337], [3.102, 9.685, 23.853], [8.361, 6.184, 23.859], [1.666, 2.686, 22.316], [6.606, 9.65, 20.155], [5.305, 7.979, 19.722], [4.287, 5.91, 12.793], [9.319, 2.736, 20.132], [6.918, 9.682, 22.332], [1.358, 9.699, 20.162], [6.913, 0.934, 18.253], [5.545, 2.68, 23.809], [5.5, 4.429, 21.851], [1.665, 6.187, 22.318], [2.781, 7.937, 22.035], [1.428, 6.125, 20.083], [8.03, 7.932, 22.045], [9.505, 7.933, 23.429], [5.251, 4.445, 19.727], [9.394, 6.254, 20.014], [5.501, 7.926, 21.85], [8.36, 2.68, 23.862], [9.507, 0.933, 23.428], [5.546, 6.178, 23.81], [2.693, 9.701, 18.432], [0.25, 4.435, 21.837], [5.387, 0.862, 19.699], [9.149, 7.773, 17.984], [6.617, 9.328, 16.111], [0.302, 2.686, 23.794], [2.774, 2.666, 18.63], [6.627, 2.676, 20.199], [4.248, 4.434, 23.431], [5.544, 9.682, 23.8], [2.706, 6.166, 18.385], [1.327, 7.962, 18.19], [2.784, 0.934, 22.033], [9.471, 10.016, 16.484], [4.248, 7.933, 23.431], [6.679, 6.162, 20.217], [9.074, 6.346, 15.524], [10.425, 0.994, 19.751], [2.779, 4.438, 22.035], [0.301, 6.184, 23.795], [7.795, 9.533, 17.756], [0.254, 0.94, 21.837], [4.25, 0.933, 23.429], [9.129, 4.496, 18.212], [1.4, 2.685, 20.132], [8.032, 0.932, 22.042], [7.948, 6.158, 18.591], [3.103, 2.685, 23.846], [3.103, 6.187, 23.85], [3.337, 8.566, 13.372], [2.724, 6.364, 16.301], [0.039, 0.919, 16.785], [2.187, 6.561, 12.226], [7.048, 10.29, 14.095], [0.118, 7.859, 15.934], [1.957, 4.339, 15.346], [0.932, 9.887, 14.181], [2.179, 0.379, 14.978], [2.677, 9.683, 16.253], [8.839, 6.225, 13.415], [6.652, 7.795, 18.218], [4.28, 8.064, 15.614], [5.387, 10.077, 12.562], [1.142, 1.684, 15.655], [0.94, 6.02, 14.01], [9.336, 9.83, 19.466], [3.842, 4.346, 18.157], [3.841, 3.414, 14.766], [1.267, 0.809, 18.165]]}, "structure_after_r2SCAN": {"cell_angstrom": [10.5, 10.5, 29.0], "elements": "O Si Si O O Si Si O O Si O O O O O O Si Si O O O O O Si O O O O O Si O O Si Si Si O O O O O Si O Si O O Si O Si O O O O O O Si Si Si O Si O Si O O O O O Si Si Si O O O O O O O Hf O O Hf Hf O Hf O Hf O O Hf O O O Hf O O Hf O Hf O O Hf O O O O Hf O O O Hf Hf O O O Hf O Hf O Hf O O O Hf O Hf O Hf O O O Hf O O Hf O O Hf O Hf O O O Hf O O O O Al La La La La O Al O La O La O O O O O O O", "tags": "01110110100100100000110011110000010110001101001101000110001101001101100012212112121121211212222111121122221221122221211121122112121112212211212211111111111111111111", "positions_angstrom": [[3.617, 1.126, 7.271], [1.395, 3.384, 10.614], [9.288, 1.826, 11.67], [8.891, 1.183, 10.254], [2.63, 7.328, 5.445], [5.657, 6.104, 12.325], [4.607, 1.975, 13.774], [6.095, 4.151, 5.682], [9.118, 8.549, 13.243], [1.507, 3.139, 6.067], [9.418, 0.23, 5.898], [1.71, 8.333, 9.723], [2.141, 4.634, 5.828], [0.182, 6.115, 5.89], [6.252, 3.034, 10.056], [10.441, 2.784, 5.735], [6.279, 2.517, 5.872], [1.749, 6.162, 6.221], [7.219, 9.412, 6.75], [8.988, 1.961, 7.821], [5.91, 1.471, 14.531], [6.438, 7.066, 13.36], [2.459, 2.173, 5.171], [8.832, 9.543, 6.851], [6.616, 4.736, 12.235], [4.148, 8.526, 10.742], [0.778, 0.522, 9.28], [2.68, 10.391, 11.124], [9.32, 8.074, 6.455], [2.61, 7.685, 8.54], [4.846, 8.746, 6.212], [6.202, 2.205, 7.471], [6.778, 5.261, 6.672], [10.187, 9.647, 12.798], [9.443, 6.507, 6.826], [0.203, 2.595, 11.482], [7.952, 2.642, 12.103], [1.699, 2.822, 7.662], [9.465, 6.393, 8.458], [7.808, 2.2, 5.42], [1.396, 9.884, 10.315], [5.874, 6.566, 10.749], [3.26, 8.761, 5.988], [0.387, 4.234, 9.47], [5.09, 1.649, 5.155], [9.194, 1.832, 6.197], [2.471, 2.373, 9.866], [3.995, 9.71, 12.012], [9.324, 9.931, 8.35], [10.075, 6.276, 11.072], [3.969, 6.852, 8.854], [2.619, 8.9, 7.466], [6.53, 4.688, 8.172], [2.044, 4.495, 11.518], [6.444, 3.209, 11.668], [3.077, 2.262, 8.298], [6.088, 8.315, 7.118], [6.265, 6.781, 6.627], [10.178, 5.638, 9.676], [3.545, 0.732, 13.364], [3.602, 1.123, 5.64], [5.15, 2.571, 12.319], [8.343, 5.433, 6.328], [1.749, 6.509, 7.828], [9.452, 0.651, 12.797], [0.165, 9.45, 11.263], [5.746, 3.326, 8.549], [9.687, 0.871, 8.91], [5.068, 7.605, 9.849], [5.972, 8.356, 8.75], [3.092, 10.142, 5.138], [4.138, 3.494, 8.398], [4.405, 9.567, 19.25], [0.527, 7.822, 21.15], [0.575, 9.574, 23.104], [4.072, 0.86, 17.53], [1.941, 9.572, 21.63], [4.402, 6.079, 19.251], [9.715, 1.68, 17.224], [7.19, 2.565, 21.648], [10.615, 7.996, 19.082], [5.779, 0.82, 21.16], [8.162, 2.712, 17.96], [4.422, 2.561, 19.363], [9.782, 4.316, 22.74], [4.086, 7.822, 17.468], [8.634, 9.57, 23.17], [0.273, 4.363, 19.005], [1.612, 4.207, 17.344], [8.301, 4.315, 21.361], [6.89, 4.321, 17.511], [7.19, 6.066, 21.648], [3.377, 9.57, 23.164], [8.636, 6.069, 23.17], [1.941, 2.571, 21.627], [6.91, 9.491, 19.335], [5.555, 7.795, 19.05], [4.147, 5.929, 12.785], [9.562, 2.651, 19.49], [7.193, 9.567, 21.643], [1.618, 9.603, 19.506], [7.113, 0.898, 17.598], [5.82, 2.565, 23.12], [5.774, 4.315, 21.162], [1.94, 6.072, 21.629], [3.056, 7.822, 21.346], [1.697, 5.938, 19.441], [8.305, 7.817, 21.356], [9.78, 7.818, 22.74], [5.554, 4.365, 19.05], [9.667, 6.129, 19.202], [5.776, 7.811, 21.161], [8.635, 2.565, 23.173], [9.782, 0.819, 22.738], [5.821, 6.064, 23.12], [2.914, 9.589, 17.831], [0.525, 4.321, 21.148], [5.598, 0.779, 19.01], [9.319, 7.844, 17.456], [6.638, 9.288, 15.68], [0.577, 2.571, 23.105], [3.055, 2.57, 17.948], [6.882, 2.601, 19.537], [4.523, 4.319, 22.742], [5.82, 9.568, 23.111], [2.935, 6.03, 17.802], [1.498, 7.833, 17.617], [3.058, 0.82, 21.344], [9.538, 9.94, 15.876], [4.523, 7.818, 22.742], [6.946, 6.028, 19.5], [8.804, 6.205, 15.53], [10.674, 0.937, 19.089], [3.054, 4.324, 21.346], [0.576, 6.069, 23.106], [7.896, 9.42, 17.311], [0.529, 0.825, 21.148], [4.525, 0.818, 22.74], [9.405, 4.322, 17.494], [1.674, 2.568, 19.438], [8.307, 0.818, 21.353], [8.241, 6.03, 17.665], [3.378, 2.571, 23.156], [3.378, 6.072, 23.161], [3.43, 8.667, 13.144], [2.809, 6.206, 15.704], [0.182, 0.778, 16.148], [2.084, 6.778, 12.145], [7.122, 10.25, 13.779], [0.304, 7.821, 15.574], [1.914, 4.207, 14.881], [0.977, 9.534, 13.734], [2.282, 0.081, 14.412], [2.794, 9.493, 15.717], [8.701, 6.165, 13.379], [6.8, 7.578, 17.478], [4.581, 7.808, 15.131], [5.545, 10.138, 12.105], [1.231, 1.444, 14.925], [0.656, 6.135, 13.777], [9.566, 9.796, 18.929], [4.092, 4.274, 17.536], [3.757, 3.073, 14.584], [1.462, 0.657, 17.472]]}, "run_times": ["melt and quench of 2 cells with the learned potential PET-MAD, 64 runs (164 atoms): 2,437 to 4,564 s each on 4 vCPUs (AMD EPYC, Intel Xeon).", "r²SCAN relaxation, 128 runs (164 atoms): 139 to 1,220 s each on 16 vCPUs (AMD EPYC, Intel Xeon).", "HSE06 single point, 4 runs (164 atoms): 522 to 1,167 s each on 16 vCPUs (AMD EPYC, Intel Xeon)."]}